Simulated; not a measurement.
{"formula": "La2Y2Pt3", "space_group": "I2_13", "property": "plasma frequency and Fermi velocity", "method": {"name": "r²SCAN", "program": "The DFT code and BoltzTraP2 26.3.1", "known_error": "In our tests on 28 metals, its plasma frequencies missed the measured ones by 13% in the median and were mostly too high, most of all in the magnets Fe and FeSn, at 1.7 and 2.6 times the measured."}, "notes": ["BoltzTraP2 interpolated the bands from 1956 irreducible k-points. The sums over the Fermi surface are at 300 K, without spin–orbit coupling. The plasma frequency is Drude's, unscreened. All electrons are taken to have one mean free path λ, which isn't calculated. Correlations that make electrons heavier are left out."], "structure": {"cell": {"a": 8.935}, "sites": [["La", "8a", 0.0599, 0.0599, 0.0599], ["Y", "8a", 0.3104, 0.3104, 0.3104], ["Pt", "12b", 0.3913, 0, 0.25]], "relaxed_in": "r²SCAN", "starting_structure": "a calculated one from the Alexandria database"}, "values": {"plasma_frequency_eV": 1.73, "rms_fermi_velocity_1e5_m_per_s": 1.93, "resistivity_times_mean_free_path_1e-16_ohm_m2": 35.8}, "ground_state": {"method": "r²SCAN", "program": "dft", "energy_above_hull_meV_per_atom": 43, "magnetic_order": "none"}, "notes_on_the_results": {"notes": ["On their own k-mesh, these sums have 0.78 states per eV and atom at the Fermi level."]}, "run_times": {"this_property": ["r²SCAN single point with band energies (14 atoms, 5×5×5 k-mesh, bands at 18 k-points): 40 s on 4 vCPUs (Intel Xeon).", "r²SCAN single point with band energies, 12 runs (14 atoms, 5×5×5 k-mesh): from 17 s (bands at 45 k-points) to 4.0 min (bands at 652 k-points) on 16 vCPUs, summing to 14 min.", "BoltzTraP2, band interpolation and Boltzmann transport, 6 runs (14 atoms, 7 bands): from 4 s (18 irreducible k-points) to 39 s (1,956 irreducible k-points) on 4 vCPUs (AMD EPYC), summing to 63 s.", "Together these used 4.0 vCPU-hours."]}}